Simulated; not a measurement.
{"material": "amorphous SiO₂/largely crystalline HfO₂ with an oxide layer of 75% U and 25% Be", "family": "dipole layers between amorphous silica and largely crystalline hafnia", "design": {"dopant": "Be", "codopant": "U", "share": 75}, "added_cations_1e14_per_cm2": {"Be": 1.81, "U": 5.44}, "method": "Learned potentials made this structure. NEP89 quenched the two films, and PET-MAD relaxed them, and then, with every mass set to 25 u, melted the middle of the stack at 5000 K, held it at 3200 K for 4.5 ps, cooled it to 1400 K in 9 ps and then to 100 K, and relaxed it. r²SCAN at 500 eV (PAW, Γ point, dipole correction) then relaxed it for up to 12 steps, towards 0.12 eV/Å. Atoms tagged 0 stayed where the potentials put them, and those tagged 2 moved as one body. The undoped stacks' and crystalline oxides' values were calculated beforehand in the DFT code, with the same PAW files. A threshold shift is the vacuum step of a blank, which is the same stack with a layer of HfO₂, less this stack's.", "check_against_measurements": "This method missed its check: for six elements, differences between mean shifts were 0.32 V off, where 0.25 was allowed and predicting no change gives 0.44. That supports a large change's direction, and not its size. The other quantities are unchecked. No measured shift was compared for Be. No measured shift was compared for U.", "limits": "There is no silicon channel, gate metal or fixed charge, and the layer was put at the interface by hand. The potentials have no explicit long-range electrostatics. PET-MAD's energies favour large dipoles more than r²SCAN's do, so it probably exaggerates differences between layers. The slab's free faces can set its gap. The melt's height is fixed by an assumed volume for each oxide, which the added thickness mostly repeats.", "note": "This is one small glass. Its step scatters from glass to glass by 0.6 to 1.2 V, depending on the layer, so only the mean of many is a prediction. A state's shares are as the DFT code divides it among the atoms, and another division would give other shares.", "zero_of_the_shifts": "The blank only adds HfO₂ to HfO₂, which should shift nothing, yet its vacuum step lies 0.26 ± 0.05 V from that of the stack with no layer, for an unknown cause. So the zero of these shifts is unsure by about that much, and those from the blank were mostly more negative than the measured ones. This layer's mean shift is negative from the blank and positive from the stack with no layer, so the calculation doesn't show which way it moves a threshold.", "threshold_shift_of_all_cells_V": {"mean": -0.044, "standard_error": 0.062, "cells": 123, "mean_from_the_stack_with_no_layer": 0.228}, "r2SCAN": {"vacuum_step_hafnia_less_silica_eV": -1.694, "slab_gap_eV": 1.411, "highest_filled_state_shares": {"O": 0.91, "Si": 0.01, "Hf": 0.02, "U": 0.06, "Be": 0.0}, "lowest_empty_state_shares": {"O": 0.09, "Si": 0.0, "Hf": 0.0, "U": 0.9, "Be": 0.0}, "threshold_shift_V": 0.926, "largest_force_left_eV_per_angstrom": 1.5, "dopants": {"Be": {"effective_coordination_number": 2.99, "oxygen_bond_angstrom": 1.572, "share_of_its_oxygens_on_Si": 0.33, "share_of_its_oxygens_on_Hf": 0.67}, "U": {"effective_coordination_number": 3.68, "oxygen_bond_angstrom": 1.961, "share_of_its_oxygens_on_Si": 0.19, "share_of_its_oxygens_on_Hf": 0.46}}, "Si_O_Si_bridges": 42, "oxygens_on_one_Si": 12, "O_O_bonds": 0}, "structure_from_the_learned_potentials": {"cell_angstrom": [10.5, 10.5, 30.0], "elements": "O Si Si O O Si Si O O Si O O O O O O Si Si O O O O O Si O O O O O Si O O Si Si Si O O O O O Si O Si O O Si O Si O O O O O O Si Si Si O Si O Si O O O O O Si Si Si O O O O O Hf O O O O O Hf O Hf O Hf O O O O Hf O O O O O Hf O Hf Hf O Hf O O Hf Hf O O O O Hf O O Hf O O Hf Hf O Hf Hf O Hf Hf O O O Hf O O O O Hf O Hf O O Hf Hf O O O O O O O O O O U O O O O O O O O O O O O U U O U O Be U U O Be O", "tags": "1000100101101101111100110000111110100111001011001001100111001011001001112222122121212212112222211222212112121122122112121111112121122112221111111111111111111111111111111111", "positions_angstrom": [[4.276, 2.218, 12.422], [0.858, 0.258, 6.641], [0.683, 7.931, 6.293], [0.767, 7.976, 7.923], [5.894, 4.827, 17.055], [5.648, 7.048, 6.548], [1.409, 3.101, 6.706], [2.868, 3.682, 13.986], [6.904, 7.275, 5.495], [9.617, 4.385, 15.72], [2.225, 2.22, 16.247], [8.52, 2.298, 8.168], [8.034, 4.255, 15.367], [0.153, 3.023, 12.527], [2.857, 6.079, 8.013], [4.997, 4.757, 12.598], [3.179, 7.529, 13.534], [9.151, 3.305, 12.056], [9.367, 7.42, 11.297], [2.32, 0.454, 11.682], [10.346, 3.455, 6.448], [1.143, 9.414, 5.759], [2.595, 9.046, 13.431], [10.377, 8.665, 11.082], [4.306, 6.373, 5.892], [8.108, 4.556, 6.947], [7.948, 8.412, 7.58], [8.141, 2.042, 5.695], [7.499, 10.437, 11.868], [7.658, 2.59, 9.494], [8.785, 4.884, 11.881], [2.542, 4.435, 10.207], [5.213, 6.142, 11.746], [8.178, 8.204, 5.959], [6.407, 0.067, 10.693], [1.36, 10.481, 8.164], [1.685, 6.778, 5.765], [3.445, 1.784, 9.909], [6.494, 9.375, 9.598], [4.582, 10.267, 15.033], [8.206, 0.493, 6.249], [6.148, 6.028, 7.696], [1.606, 10.198, 12.916], [6.993, 0.261, 7.344], [0.918, 7.295, 15.654], [3.74, 1.137, 11.354], [1.627, 2.932, 8.293], [8.802, 3.104, 6.772], [9.95, 9.549, 9.762], [5.395, 8.51, 7.277], [6.852, 3.969, 9.198], [8.786, 2.656, 10.637], [4.596, 6.105, 10.222], [9.749, 0.4, 6.763], [2.838, 5.842, 6.419], [2.899, 3.126, 9.26], [8.303, 6.196, 11.017], [6.791, 6.508, 11.552], [6.639, 9.308, 8.012], [1.596, 1.596, 6.073], [4.38, 3.499, 13.449], [2.412, 4.269, 6.133], [4.897, 0.016, 11.27], [6.583, 1.474, 9.907], [9.667, 7.594, 5.77], [8.064, 9.692, 5.254], [3.596, 5.312, 9.257], [0.899, 9.18, 9.014], [7.376, 5.182, 8.264], [8.289, 5.993, 9.375], [0.575, 3.597, 18.954], [4.138, 3.923, 8.518], [4.507, 6.646, 22.935], [4.177, 8.396, 24.746], [3.028, 10.146, 24.32], [6.986, 4.896, 24.699], [3.009, 7.29, 18.707], [9.43, 8.399, 24.743], [7.029, 10.15, 22.74], [3.108, 8.339, 20.976], [0.365, 1.396, 23.213], [3.435, 4.709, 17.8], [5.622, 4.895, 23.221], [6.109, 10.082, 19.006], [3.032, 3.146, 24.317], [1.734, 4.902, 24.696], [3.445, 2.723, 19.746], [7.034, 6.64, 22.738], [4.851, 1.597, 17.211], [7.406, 10.292, 20.69], [4.505, 3.146, 22.926], [4.503, 10.149, 22.935], [9.756, 6.65, 22.93], [1.732, 1.396, 24.686], [9.429, 4.902, 24.746], [1.852, 10.039, 20.621], [0.53, 8.396, 21.128], [8.285, 6.646, 24.323], [5.62, 1.398, 23.224], [9.427, 1.392, 24.741], [8.283, 3.147, 24.328], [8.286, 2.343, 13.166], [1.779, 3.15, 22.733], [1.652, 3.289, 20.519], [4.798, 1.355, 19.216], [7.035, 3.147, 22.741], [6.728, 6.891, 14.975], [9.755, 3.15, 22.937], [1.03, 1.372, 21.003], [1.059, 2.926, 14.278], [9.749, 10.146, 22.925], [6.988, 8.396, 24.691], [7.441, 3.141, 20.436], [1.779, 10.143, 22.732], [1.784, 6.646, 22.733], [4.541, 8.505, 19.519], [9.655, 4.978, 18.948], [4.174, 1.401, 24.745], [7.211, 6.72, 20.592], [3.031, 6.645, 24.321], [0.219, 4.929, 14.596], [1.658, 8.157, 17.401], [1.849, 6.716, 20.564], [8.363, 4.921, 20.691], [0.565, 5.024, 21.106], [1.523, 0.857, 14.07], [0.37, 4.9, 23.218], [5.764, 4.861, 20.898], [1.736, 8.398, 24.69], [3.041, 5.088, 20.605], [3.816, 7.406, 15.054], [8.283, 10.146, 24.322], [6.985, 1.4, 24.7], [9.71, 8.38, 19.472], [6.802, 9.51, 14.337], [4.176, 4.892, 24.74], [0.369, 8.4, 23.215], [5.617, 8.398, 23.221], [2.3, 9.789, 16.549], [5.844, 1.323, 21.022], [8.546, 9.95, 18.953], [5.844, 8.423, 21.095], [8.428, 1.49, 20.738], [9.278, 9.978, 14.864], [4.439, 7.339, 12.516], [4.667, 8.754, 17.323], [9.967, 8.518, 17.274], [7.402, 1.553, 15.98], [6.649, 3.198, 16.56], [8.464, 6.835, 19.02], [2.013, 6.475, 13.352], [8.24, 3.58, 18.459], [3.491, 10.358, 19.49], [1.414, 8.43, 10.399], [8.36, 8.429, 21.012], [0.538, 6.743, 18.989], [5.281, 3.0, 14.724], [10.186, 2.868, 15.745], [0.164, 9.559, 12.431], [9.124, 7.232, 13.992], [7.369, 8.725, 16.858], [7.814, 0.497, 13.899], [3.362, 0.905, 15.739], [5.679, 6.77, 19.146], [4.563, 4.817, 19.192], [5.955, 3.046, 18.995], [1.071, 6.222, 14.486], [9.275, 7.902, 15.63], [5.622, 7.94, 15.937], [1.0, 9.416, 18.927], [7.342, 9.665, 18.07], [9.658, 5.486, 16.912]]}, "structure_after_r2SCAN": {"cell_angstrom": [10.5, 10.5, 30.0], "elements": "O Si Si O O Si Si O O Si O O O O O O Si Si O O O O O Si O O O O O Si O O Si Si Si O O O O O Si O Si O O Si O Si O O O O O O Si Si Si O Si O Si O O O O O Si Si Si O O O O O Hf O O O O O Hf O Hf O Hf O O O O Hf O O O O O Hf O Hf Hf O Hf O O Hf Hf O O O O Hf O O Hf O O Hf Hf O Hf Hf O Hf Hf O O O Hf O O O O Hf O Hf O O Hf Hf O O O O O O O O O O U O O O O O O O O O O O O U U O U O Be U U O Be O", "tags": "1000100101101101111100110000111110100111001011001001100111001011001001112222122121212212112222211222212112121122122112121111112121122112221111111111111111111111111111111111", "positions_angstrom": [[4.311, 2.293, 12.335], [0.858, 0.258, 6.641], [0.683, 7.931, 6.293], [0.767, 7.976, 7.923], [5.552, 5.442, 16.678], [5.648, 7.048, 6.548], [1.409, 3.101, 6.706], [2.791, 3.685, 13.868], [6.904, 7.275, 5.495], [9.531, 4.889, 15.619], [2.059, 2.428, 16.155], [8.52, 2.298, 8.168], [7.943, 4.673, 15.251], [-0.232, 3.034, 12.734], [2.857, 6.079, 8.013], [4.878, 4.927, 12.441], [3.373, 7.851, 13.582], [8.824, 3.32, 12.13], [9.436, 7.398, 11.275], [2.236, 0.606, 11.608], [10.346, 3.455, 6.448], [1.143, 9.414, 5.759], [2.717, 9.342, 13.434], [10.434, 8.668, 11.101], [4.306, 6.373, 5.892], [8.108, 4.556, 6.947], [7.948, 8.412, 7.58], [8.141, 2.042, 5.695], [7.283, 10.607, 11.914], [7.612, 2.568, 9.47], [8.625, 4.912, 11.852], [2.57, 4.461, 10.206], [5.201, 6.337, 11.665], [8.178, 8.204, 5.959], [6.295, 0.104, 10.636], [1.36, 10.481, 8.164], [1.685, 6.778, 5.765], [3.472, 1.828, 9.831], [6.487, 9.378, 9.603], [4.894, 11.026, 14.705], [8.206, 0.493, 6.249], [6.148, 6.028, 7.696], [1.598, 10.367, 12.892], [6.993, 0.261, 7.344], [0.747, 7.815, 15.426], [3.69, 1.211, 11.288], [1.627, 2.932, 8.293], [8.802, 3.104, 6.772], [9.969, 9.558, 9.799], [5.395, 8.51, 7.277], [6.852, 3.969, 9.198], [8.643, 2.604, 10.704], [4.551, 6.273, 10.166], [9.749, 0.4, 6.763], [2.838, 5.842, 6.419], [2.916, 3.176, 9.222], [8.292, 6.25, 10.976], [6.786, 6.64, 11.468], [6.639, 9.308, 8.012], [1.596, 1.596, 6.073], [4.305, 3.66, 13.274], [2.412, 4.269, 6.133], [4.779, 0.027, 11.197], [6.484, 1.476, 9.808], [9.667, 7.594, 5.77], [8.064, 9.692, 5.254], [3.602, 5.364, 9.258], [0.899, 9.18, 9.014], [7.376, 5.182, 8.264], [8.297, 6.011, 9.348], [0.248, 4.505, 18.644], [4.163, 3.986, 8.516], [4.062, 7.622, 22.614], [3.732, 9.372, 24.425], [2.583, 11.122, 23.999], [6.541, 5.872, 24.379], [2.773, 8.074, 18.469], [8.985, 9.375, 24.422], [6.584, 11.126, 22.419], [2.696, 9.294, 20.662], [-0.08, 2.372, 22.892], [3.056, 5.581, 17.452], [5.176, 5.872, 22.9], [5.877, 11.192, 18.773], [2.586, 4.122, 23.996], [1.289, 5.878, 24.375], [3.073, 3.701, 19.418], [6.589, 7.616, 22.417], [4.598, 2.396, 16.999], [7.132, 11.283, 20.396], [4.06, 4.122, 22.606], [4.058, 11.125, 22.614], [9.311, 7.626, 22.609], [1.287, 2.372, 24.365], [8.984, 5.878, 24.425], [1.434, 10.972, 20.277], [0.104, 9.37, 20.776], [7.84, 7.623, 24.002], [5.174, 2.374, 22.904], [8.982, 2.368, 24.42], [7.838, 4.123, 24.007], [7.755, 2.512, 13.166], [1.334, 4.126, 22.413], [1.287, 4.216, 20.218], [4.445, 2.292, 19.009], [6.59, 4.123, 22.421], [7.091, 7.374, 15.805], [9.31, 4.126, 22.617], [0.654, 2.313, 20.668], [0.886, 3.158, 14.328], [9.304, 11.122, 22.604], [6.543, 9.372, 24.371], [7.032, 4.1, 20.23], [1.334, 11.12, 22.412], [1.338, 7.622, 22.412], [4.169, 9.469, 19.236], [9.33, 5.875, 18.738], [3.729, 2.377, 24.425], [6.862, 7.676, 20.252], [2.586, 7.621, 24.0], [0.202, 5.302, 14.496], [1.372, 8.83, 17.136], [1.478, 7.646, 20.29], [7.953, 5.888, 20.438], [0.139, 5.97, 20.765], [1.438, 1.085, 13.97], [-0.075, 5.876, 22.898], [5.336, 5.888, 20.549], [1.291, 9.374, 24.369], [2.656, 6.012, 20.309], [4.142, 7.894, 15.055], [7.838, 11.122, 24.001], [6.54, 2.377, 24.38], [9.343, 9.338, 19.061], [6.71, 9.324, 14.147], [3.731, 5.868, 24.42], [-0.076, 9.376, 22.894], [5.172, 9.374, 22.9], [2.274, 10.258, 16.191], [5.488, 2.339, 20.771], [8.366, 11.044, 18.687], [5.44, 9.312, 20.765], [8.088, 2.503, 20.552], [8.91, 10.563, 14.497], [4.534, 7.563, 12.478], [4.508, 9.76, 17.131], [9.709, 9.242, 16.872], [7.153, 2.031, 16.347], [6.452, 3.83, 16.465], [8.145, 7.73, 18.675], [2.243, 6.737, 13.536], [7.908, 4.438, 18.263], [3.149, 11.303, 19.246], [1.45, 8.438, 10.392], [7.979, 9.374, 20.624], [0.226, 7.62, 18.681], [5.263, 3.319, 14.562], [10.087, 3.381, 15.83], [0.238, 9.531, 12.476], [8.902, 7.479, 13.807], [7.13, 9.907, 16.682], [7.176, 0.674, 13.923], [3.396, 1.363, 15.498], [5.405, 7.728, 18.661], [4.154, 5.735, 18.851], [5.57, 4.0, 18.75], [1.089, 6.586, 14.455], [9.11, 8.379, 15.302], [5.7, 8.575, 16.249], [0.742, 10.237, 18.537], [7.182, 11.107, 17.671], [9.497, 6.144, 16.656]]}, "run_times": ["melt and quench of 2 cells with the learned potential PET-MAD, 64 runs (172 atoms): 2,895 to 4,950 s each on 4 vCPUs (AMD EPYC, Intel Xeon).", "r²SCAN relaxation, 128 runs (172 atoms): 465 to 4,455 s each on 16 vCPUs (AMD EPYC, Intel Xeon).", "HSE06 single point, 4 runs (172 atoms): 569 to 924 s each on 16 vCPUs (AMD EPYC)."]}